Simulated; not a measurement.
{"material": "an amorphous solid of 54.8% PbO, 18.3% Bi₂O₃, 9.1% Al₂O₃, 17.8% SiO₂ by moles", "nominal_atomic_percent": {"Al": 6.09, "Bi": 12.17, "O": 57.53, "Pb": 18.27, "Si": 5.93}, "how_its_cells_were_made": "The learned potential PET-MAD-S 1.6 cooled 6 melts of about 99 atoms (starting temperature 3800 to 4300 K) at 83 to 94 K/ps, with its pressure corrected to DFT's, to 45% of their starting temperature, and then to 300 K in a few ps. VASP, in r²SCAN+rVV10 without spin, then relaxed each glass's atoms and volume at 0 K. Springs kept the hot anions from pairing. So fast a quench leaves more disorder than a real glass has, and the composition may really crystallise or unmix.", "cell": "Number 1 of 6. One cell's values scatter about the glass's.", "atoms_in_the_cell": {"Al": 6, "Bi": 12, "O": 57, "Pb": 18, "Si": 6}, "structure": {"method": "A learned potential's quench, last relaxed in r²SCAN+rVV10 by our DFT code.", "cubic_cell_side_angstrom": 11.942, "positions_angstrom": {"Al": [[4.07, 1.04, 8.01], [10.86, 9.01, 6.96], [9.87, 7.9, 1.34], [3.98, 1.76, 2.84], [4.4, 6.23, 9.36], [10.19, 0.14, 7.53]], "Bi": [[5.22, 11.89, 11.25], [1.65, 4.03, 1.68], [6.98, 6.43, 11.7], [6.54, 9.51, 1.83], [8.04, 6.38, 3.3], [7.73, 7.08, 7.76], [8.35, 10.42, 9.23], [3.06, 2.99, 5.62], [6.16, 3.23, 9.56], [2.6, 6.25, 6.76], [5.46, 8.27, 5.44], [9.48, 11.21, 1.04]], "O": [[1.34, 8.35, 2.57], [11.57, 9.52, 5.41], [4.57, 10.25, 5.25], [8.64, 6.37, 1.16], [9.42, 11.48, 3.24], [5.78, 5.24, 9.75], [5.26, 2.79, 2.23], [6.32, 10.48, 10.1], [10.38, 2.25, 3.61], [0.33, 8.22, 7.7], [10.05, 7.32, 3.05], [1.14, 5.26, 11.81], [7.1, 6.44, 5.87], [8.99, 3.03, 9.56], [9.34, 1.99, 1.2], [3.8, 4.93, 1.55], [9.58, 7.8, 6.99], [6.32, 4.61, 0.6], [2.66, 7.96, 5.56], [11.88, 1.38, 1.67], [0.17, 5.57, 9.51], [9.83, 0.4, 5.84], [6.54, 8.98, 7.14], [6.89, 11.64, 4.91], [4.57, 0.64, 4.08], [8.44, 0.27, 8.09], [1.19, 10.95, 2.27], [9.29, 5.43, 8.43], [4.21, 10.3, 0.23], [7.37, 11.7, 1.27], [11.3, 1.12, 8.41], [9.67, 3.26, 6.88], [11.0, 9.36, 1.64], [1.46, 5.53, 3.05], [2.65, 2.67, 3.55], [5.17, 0.45, 6.74], [2.91, 5.35, 9.71], [4.07, 0.03, 9.47], [10.39, 10.39, 7.9], [4.74, 7.73, 10.24], [4.4, 6.77, 7.68], [5.91, 7.57, 1.12], [7.27, 3.82, 7.83], [4.58, 2.7, 8.36], [1.73, 7.51, 10.42], [3.38, 0.7, 1.59], [1.24, 9.62, 0.13], [2.5, 1.2, 7.24], [9.27, 11.59, 10.64], [8.43, 4.45, 4.19], [8.52, 9.15, 1.09], [6.94, 8.81, 3.85], [10.75, 7.34, 11.84], [3.63, 5.21, 5.25], [1.21, 3.6, 6.33], [5.83, 5.23, 3.18], [11.23, 3.96, 1.72]], "Pb": [[0.08, 7.31, 4.1], [10.62, 5.15, 11.56], [1.14, 2.54, 8.35], [11.42, 0.21, 4.19], [11.33, 6.0, 7.49], [3.45, 10.62, 2.6], [6.35, 4.37, 5.32], [1.68, 9.74, 6.47], [10.54, 4.07, 4.87], [7.71, 1.47, 2.75], [1.46, 0.35, 0.4], [4.73, 9.51, 8.72], [8.67, 10.16, 4.92], [7.85, 1.48, 6.26], [3.42, 8.1, 0.09], [10.41, 1.63, 10.46], [3.43, 6.55, 3.25], [11.84, 8.76, 10.42]], "Si": [[5.3, 11.71, 5.28], [10.7, 2.44, 1.99], [1.53, 5.89, 10.36], [0.67, 9.5, 1.66], [8.89, 3.86, 8.17], [5.31, 4.39, 1.87]]}}, "density": {"method": "The volume that VASP's r²SCAN+rVV10 gave after the learned potential's quench.", "known_error": "It was 4% from the measured density (root mean square) in 45 oxide glasses and dense films.", "g_per_cm3": 7.29}, "thermal_conductivity": {"method": "Calculated by the harmonic theory of Allen and Feldman, in r²SCAN+rVV10 without spin, by our plane-wave PAW DFT code. That relaxed the cell's atoms again at its volume, to 0.003 eV/Å, and found its force constants by perturbation theory, at 500 eV and Γ. They were interpolated to 4×4×4 wavevectors, with the long-ranged forces of the Born charges. A mode's diffusivity sums its couplings to the others by the heat flux, and we gave that sum's delta function a Gaussian's standard deviation of 0.86 meV, which is four spacings of the lower half of the modes. The modes have Bose–Einstein statistics, and the structure is frozen at every temperature. Anharmonicity, the long free paths of sound waves, any electrons' heat and a film's interfaces are left out.", "known_error": "It usually reads low, and it failed its check on films. For about 55 bulk oxide glasses at room temperature, it gave a median 0.8 of the measured value, and 0.65 to 1.1 for eight in ten. About a quarter of those were measured as diffusivities, which we multiplied by our own heat capacities. For 19 oxide and nitride films the median was 0.8 too, but that range was 0.5 to 1.6, and it predicted the changes between one laboratory's films no better than assuming none. In–Zn and In–Ga–Zn oxides read 0.45 to 0.75, and no oxide of Hf or Zr could be checked. Other temperatures are nearly unchecked, and the cold values can be much lower still, as Si₃N₄'s was at 100 K.", "cautions": ["Some of these results are doubtful; see the notes after them."], "at_300_k_w_per_m_k": 0.411, "along_x_y_and_z_at_300_k_w_per_m_k": [0.432, 0.411, 0.391], "by_temperature_w_per_m_k": {"100 K": 0.253, "150 K": 0.318, "200 K": 0.362, "250 K": 0.391, "300 K": 0.411, "400 K": 0.436, "500 K": 0.45, "600 K": 0.458}, "notes_on_the_results": {"cautions": ["In this cell, some interpolated modes away from Γ are imaginary, and are left out."]}}, "dielectric_response": {"method": "Perturbation theory in r²SCAN+rVV10 by our DFT code, on a shifted 2×2×2 mesh, with the ions' part from the harmonic modes at Γ. One soft mode can dominate that part in a cell.", "known_error": "These weren't themselves checked against measurements. In 356 oxide cells both constants were a median 2% above those of a method in VASP, whose static constant erred by about 25% against measured oxides. That one was 1.6 to 1.8 times too high for five of nine films with much La or Zr, and only 0.4 to 0.6 of the four highest measured constants, those of Nb₂O₅, SrTa₂O₆, LaLuO₃ and a bismuth borate.", "electronic_dielectric_constant": 4.52, "static_dielectric_constant": 17.2, "mean_born_charges_e": {"Al": 2.76, "Bi": 3.66, "O": -2.33, "Pb": 2.91, "Si": 3.29}}, "run_times": ["r²SCAN+rVV10 relaxation, perturbation theory with a field and Allen–Feldman sums in our DFT code (99 atoms): 532 s on 16 vCPUs (AMD EPYC)."]}